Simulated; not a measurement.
{"formula": "V4As3", "space_group": "C2/m", "property": "vacancy", "of": {"defect": "V vacancy", "site": ["V", "4i", 0.3457, 0, 0.5575], "charge": 0}, "method": {"name": "r²SCAN supercell, relaxed in a fixed cell", "program": "dft", "known_error": "In 25 pure metals the vacancy's energy was 0.3 eV from the measured one on average and up to 1.1 eV off; no alloy or metallic compound was checked, and of magnetic compounds only two oxides, whose O vacancies were 0.3 and 0.9 eV too high."}, "notes": ["It is in an antiferromagnetic supercell of 84 atoms that repeats every 9.5 Å.", "In the compound the chemical potential of V is at most its element's, and wherever it is lower, the vacancy costs less by as much.", "An element's sites are numbered in the order in which the structure lists them.", "The remaining notes are on the crystal's structure and ground state.", "r²SCAN can give a metal moments that are too large, or that the real one lacks, and can choose the wrong order.", "r²SCAN's large moments on V made several metals' volumes over 5% too large in our tests."], "structure": {"cell": {"a": 13.839, "b": 3.375, "c": 9.47, "beta": 100.52}, "sites": [["V", "2a", 0, 0, 0], ["V", "2c", 0, 0, 0.5], ["V", "4i", 0.2217, 0, 0.1614], ["V", "4i", 0.3457, 0, 0.5575], ["V", "4i", 0.4374, 0, 0.2814], ["As", "4i", 0.0686, 0, 0.2652], ["As", "4i", 0.1834, 0, 0.6527], ["As", "4i", 0.3643, 0, 0.0187]], "relaxed_in": "r²SCAN", "starting_structure": "a measured one from the Crystallography Open Database"}, "values": {"formation_energy_with_its_atom_put_in_its_element_eV": 1.34, "the_same_with_no_atom_moved_eV": 1.43, "element_as": "bcc V (space group Im-3m)", "change_of_net_moment_muB": 2.3}, "ground_state": {"method": "r²SCAN", "program": "dft", "energy_above_hull_meV_per_atom": 0, "magnetic_order": "antiferromagnetic"}, "notes_on_the_results": {"notes": ["Of the sites that DFT relaxed, the cheapest is V4.", "Relaxing moves the nearest atoms: 5 As by 0.05 Å inwards on average; 2 V by under 0.01 Å.", "A learned potential (PET-OMat) gave DFT its first guesses, and found no other low minimum by pushing the atoms around this vacancy. Also relaxed: V3, 0.21 eV higher (its largest move is As's 0.12 Å); V5, 0.25 eV higher (its largest move is As's 0.09 Å); V1, 0.66 eV higher (its largest move is As's 0.11 Å). That comparison is only on the relaxation's coarser k-points. A further site was relaxed only with that potential, which puts V2 higher, though it can misrank them."]}, "run_times": {"this_property": ["The learned potential PET-OMat, relaxations of a supercell with a vacancy (83 atoms, 5 defect positions): 46 s on 16 vCPUs (Intel Xeon).", "r²SCAN relaxation in a fixed cell, 5 runs (12 k-points, spin-polarised): from 1.8 min to 3.1 min (both of those: 83 atoms, 5 steps) on 16 vCPUs (AMD EPYC), summing to 13 min.", "r²SCAN single point, 7 runs (spin-polarised): from 13 s (28 atoms, 36 k-points) to 10 min (83 atoms, 120 k-points) on 16 vCPUs (AMD EPYC), summing to 18 min.", "Together these used 8.4 vCPU-hours.", "Its runs, timed or not, include those on the perfect crystal, but not any shared ones behind its element's energy."]}}